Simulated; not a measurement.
{"fragment": "Ir(PF3)4", "formula": "IrP4F12", "covered_by": "O*, 8 in the cell, or 5.0 a nm²", "face": "Ir(111)", "about": "Part of a network of reactions for the thermal atomic layer deposition of Ir on itself. The slab was cut from the crystal at rev-vdW-DF2's lattice (a = 3.859 Å), and is 11.1 Å thick, with its lowest 67% of atoms held. In rev-vdW-DF2's tests of this slab with Cl, CO and an adatom, a finer k-mesh than the energies' moved an energy of adsorption by up to 0.02 eV (1.0%), a wider cell (where the site was the same) by 0.05 eV (2.3%), and more held layers by 0.06 eV (2.9%), where the percentages are of those energies' mean size.", "method": "Plane-wave PAW DFT in our DFT code. rev-vdW-DF2 made the structures and vibrations, from starts that learned potentials proposed, and r²SCAN+rVV10, optB88-vdW and RPBE are single points on those structures. optB88-vdW is close kin to rev-vdW-DF2, so their agreement shows little. RPBE has no dispersion, so it binds large fragments too weakly, to the slab and to each other. A star marks what is adsorbed. Energies are electronic, with no zero-point energy unless they say so. PET-MAD ran with D3 dispersion. The slab is Ir150, with its lowest 100 atoms held, in a cell of 1.61 nm² by 30 Å, with a dipole correction. Its k-mesh is 2×2 shifted for structures and 3×3 shifted for energies, which are extrapolated from a Gaussian smearing of 0.2 eV. Each energy had a search for lower electronic states. rev-vdW-DF2's also tested for a magnet, and the other methods have spin only where it found one. In a bond or a structure the slab's atoms are marked (s) and the layer's (l), and z is from the slab's highest atom under the layer alone. Atoms count as bonded within 1.22 times the sum of their covalent radii plus 0.1 Å, and hollows of different stacking aren't told apart. Wavenumbers are with the slab held still, so by the reduced mass the stretch of a bond to one of its atoms is too low, by up to about half where that atom is much the lighter. The layer is held still too, so the stretch of a heavy atom's bond to one of its light atoms can be several times too low. The layer's copies are spectators, and whatever the equation names is added to them. Every structure has that same count, which stay whole on the slab but are arranged anew, and its energy is taken against the layer alone, as its own search arranged it, which needn't be the lowest way. What is added can squeeze the spectators into the rest of a small cell, which can cost more than on a wide face at this coverage. Only a metal atom that is added, bare or in a complex, may bond to spectators, and not if one of its ligands is their like. Any other bond to one counts as another species, and so as another step. Whether such a layer would form, or last at a process's temperature, isn't tested here.", "the_layer_alone_in_rev-vdW-DF2": {"copies_by_their_bonds": {"O to 3 Ir": 8}}, "known_errors": ["Against 9 binding energies of H, O and small molecules on Ru, Rh and Ir, derived from measurements, the mean absolute error was 0.33 eV (29% of the mean size) in rev-vdW-DF2, 0.49 (43%) in r²SCAN+rVV10, 0.33 (29%) in optB88-vdW and 0.29 (25%) in RPBE. In rev-vdW-DF2, all of them were too strong. RPBE's error is mostly that of NH₃ and two alkanes, which it binds too weakly or not at all. In rev-vdW-DF2, 7 differences between them of over 0.2 eV (0.61 on average) were 25% off, and 100% had the right sign. So rev-vdW-DF2 missed our pass mark (0.2 eV and 25%, with differences under 50% off and 85% right in sign). Trends between faces are barely tested. No measured case had a halogen, a precursor or a large ligand, or was on Mo or a compound.", "In all 26 whole reactions that were checked against tabulated enthalpies (of metal halides, carbonyls and RuO₄), all four methods put the way from the gaseous precursor to the film too far uphill, by a mean 1.6 to 1.9 eV a molecule (47% to 57% of the mean size). Their spread doesn't show this error, and how it's shared among the steps is unknown.", "That check is of clean faces. Among spectators only two values were checked, water's binding among O on Ru and CO's barrier to burning among O on Rh (with 0.44 of a layer, against the measured 0.5), and the mean absolute error was 0.18 eV (20% of the mean size) in rev-vdW-DF2, 0.33 (37%) in r²SCAN+rVV10, 0.18 (21%) in optB88-vdW and 0.27 (30%) in RPBE. These are too few for a pass.", "A lower arrangement may exist. A fragment that is no step's reactant has seldom had such a start.", "Of 161 random states and tops on covered faces, a search twice as long from another seed found one lower by over 0.1 eV for 29 (18%), by 1.12 eV at most, and only a higher one for 25. It found one for 1 of the 2 that had none.", "In 14 random cases with no spin in the narrower cells, VASP's r²SCAN+rVV10 gave the saddles' heights over their two ends within 0.008 eV of this program's on average (1.0% of their mean size), and 0.04 eV at worst."], "search": "The learned potential PET-MAD relaxed 69 starts, and then 32 changes to the lowest. One more had DFT's state on the clean face, held while the spectators settled. Some were set aside, as it broke up (45 starts); it bonded to a spectator (9 starts). Another learned potential relaxed the lowest again. DFT relaxed 5 of the proposed structures.", "reaction": "Ir(solid) + 12 HF(g) + 4 PH3(g) → Ir(PF3)4* + 12 H2(g)", "its_energy_eV": {"covered": {"rev-vdW-DF2": -7.75, "r²SCAN+rVV10": -9.81, "optB88-vdW": -8.31, "RPBE": -2.97, "range": "6.84 eV, 95% of their mean size (2.06 eV without RPBE)", "signs": "agree"}, "clean": {"rev-vdW-DF2": -8.85, "r²SCAN+rVV10": -10.86, "optB88-vdW": -9.38, "RPBE": -4.32}}, "rise_from_the_clean_face_eV": {"rev-vdW-DF2": 1.1, "r²SCAN+rVV10": 1.05, "optB88-vdW": 1.08, "RPBE": 1.35, "range": "0.30 eV, 26% of their mean size (0.05 eV without RPBE)", "signs": "agree"}, "in_rev-vdW-DF2": {"bonded": "Ir to 3 Ir; F to 1 Ir (×3); P to 1 Ir (×3)", "bonded_on_the_clean_face": "Ir to 3 Ir; F to 1 Ir (×3); P to 1 Ir (×3)", "bonds_to_the_slab_Å": {"Ir1–Ir(s)": [2.77, 2.77, 2.78], "F2–Ir(s)": [2.29], "P3–Ir(s)": [2.33], "P7–Ir(s)": [2.34], "F8–Ir(s)": [2.3], "F10–Ir(s)": [2.31], "P11–Ir(s)": [2.32]}, "own_bonds_Å": {"Ir1–P3": 2.35, "F2–P3": 1.72, "P3–F4": 1.59, "P3–F5": 1.58, "Ir1–P7": 2.35, "F6–P7": 1.59, "P7–F8": 1.71, "P7–F9": 1.59, "Ir1–P11": 2.36, "F10–P11": 1.71, "P11–F12": 1.59, "P11–F13": 1.59, "Ir1–P15": 2.21, "F14–P15": 1.56, "P15–F16": 1.56, "P15–F17": 1.56}, "bader_charge_e": -0.2, "bader_charges_e": {"Ir1": -0.25, "F2": -0.74, "P3": 2.25, "F4": -0.78, "F5": -0.78, "F6": -0.78, "P7": 2.26, "F8": -0.74, "F9": -0.78, "F10": -0.74, "P11": 2.25, "F12": -0.79, "F13": -0.78, "F14": -0.78, "P15": 2.53, "F16": -0.78, "F17": -0.78}, "work_function_eV": {"the_layer_alone": 6.11, "with_it": 6.06}, "wavenumbers_cm-1": "36 50 52 54 60 64 83 84 101 108 108 111 155 160 163 164 181 183 190 192 206 225 225 241 244 246 255 327 331 332 372 373 393 397 399 491 500 504 504 505 511 531 756 765 775 814 822 827 861 875 876", "to_the_nearest_spectators_Å": ["F4–O(l) 2.89", "F6–O(l) 2.90", "F10–O(l) 3.21"], "structure_Å": "Ir1 0.00 0.00 2.33; F2 -2.92 2.82 2.10; P3 -1.73 1.59 2.32; F4 -0.91 2.70 3.11; F5 -2.69 0.95 3.40; F6 -1.90 -2.12 3.12; P7 -0.54 -2.29 2.32; F8 -1.01 -3.92 2.10; F9 0.51 -2.81 3.39; F10 3.89 1.16 2.09; P11 2.26 0.70 2.30; F12 2.81 -0.61 3.01; F13 2.18 1.81 3.44; F14 -0.08 1.36 5.31; P15 0.03 0.00 4.54; F16 1.28 -0.59 5.28; F17 -1.09 -0.79 5.32; Ir(s) -0.07 -1.67 0.12; Ir(s) -1.44 0.87 0.12; Ir(s) 1.44 0.85 0.13; Ir(s) -2.78 3.17 -0.16; Ir(s) -1.35 -4.00 -0.18; Ir(s) 4.09 0.78 -0.18; O(l) 0.01 4.71 1.24; O(l) -4.09 -2.41 1.24; O(l) 6.72 2.38 1.21"}, "doubts": ["Some of these results are doubtful; see the notes after them."], "notes_on_the_results": {"doubts": ["Ir(PF3)4* has a pose 0.34 eV lower in rev-vdW-DF2 that counts as broken, though its P–F distance is only 2.47 Å, so its energy depends on where a bond is taken to end.", "In rev-vdW-DF2 4 of 5 starts of Ir(PF3)4* didn't stay as they were. The lowest of those became Ir(PF2)(PF3)2* + PF3* + F*, 1.97 eV below the given state, which may be short-lived.", "In rev-vdW-DF2 1 of 3 starts of Ir(PF3)4* on the clean face didn't stay as they were. The lowest of those became Ir(PF2)(PF3)2* + PF3* + F*, 1.99 eV below the given state, which may be short-lived."]}, "run_times": ["a search for a fragment's layers with the learned potential PET-MAD (179 atoms): 2,130 s on 16 vCPUs (AMD EPYC).", "anneals by molecular dynamics, and relaxations with a learned potential, and not DFT (158 atoms): 141 s on one shared H100.", "relaxations with a learned potential, and not DFT, 2 runs (158 to 175 atoms): 1 to 4 s each on one shared H100.", "rev-vdW-DF2 relaxation of a slab in our DFT code, 9 runs (158 to 175 atoms): 162 to 3,930 s each on 16 vCPUs (AMD EPYC, Intel Xeon).", "a run of our DFT code that needed more memory, 3 runs (158 to 175 atoms): 214 to 363 s each on 16 vCPUs (AMD EPYC, Intel Xeon).", "rev-vdW-DF2 single point on a slab in our DFT code, with a search for lower electronic states, 3 runs (158 to 175 atoms): 683 to 1,110 s each on 32 vCPUs (AMD EPYC, Intel Xeon).", "a search for a fragment's poses with the learned potential PET-MAD (167 atoms): 2,857 s on 16 vCPUs (AMD EPYC).", "a search for a fragment's poses among spectators with the learned potential PET-MAD (175 atoms): 1,353 s on 16 vCPUs (AMD EPYC).", "a search for spectators' places around a held fragment with the learned potential PET-MAD (175 atoms): 110 s on 16 vCPUs (AMD EPYC).", "r²SCAN+rVV10 single point on a slab in our DFT code, with a search for lower electronic states, 2 runs (158 to 175 atoms): 910 to 940 s each on 16 vCPUs (AMD EPYC).", "optB88-vdW single point on a slab in our DFT code, with a search for lower electronic states, 2 runs (158 to 175 atoms): 325 to 329 s each on 16 vCPUs (AMD EPYC).", "RPBE single point on a slab in our DFT code, with a search for lower electronic states, 2 runs (158 to 175 atoms): 229 to 359 s each on 16 vCPUs (AMD EPYC, Intel Xeon).", "rev-vdW-DF2 single point on a slab in our DFT code, with a search for lower electronic states (158 atoms): 134 s on 16 vCPUs (AMD EPYC).", "rev-vdW-DF2 force constants of an adsorbate by finite differences in our DFT code, 3 runs (175 atoms): 2,389 to 3,006 s each on 16 vCPUs (AMD EPYC, Intel Xeon)."]}